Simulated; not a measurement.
{"defect": "C in place of Hf", "place": "0.4 Å into the monoclinic HfO₂ from interface 2, monoclinic HfO₂(001) over amorphous SiO₂", "stack": "monoclinic HfO₂(001) on amorphous SiO₂", "series": ["an impurity on one Hf site of monoclinic HfO₂ (at atom Hf4) in a stack of monoclinic HfO₂(001) on amorphous SiO₂, by its element"], "model": "The clean cell has 267 atoms and is 11.5 × 11.6 Å in the plane. It repeats 13 Å of monoclinic HfO₂ and 14 Å of amorphous SiO₂, with no vacuum. The periodic stack has 13 Å of monoclinic HfO₂(001), at its own lattice, and 14 Å of amorphous SiO₂, with two abrupt interfaces and no hydrogen. The glass was melted and quenched between the crystal's faces, with springs to keep the crystal whole, on the learned potential NEP89, and then annealed on the learned potential PET-MAD, while a restraint kept the layers from polarising along the normal. This one was chosen from 8 that r²SCAN relaxed, by their energies, gaps, built-in fields and odd coordinations. r²SCAN aged it by keeping whichever of 377 local disturbances lowered it, and relaxed its atoms and its period. It is one model of many possible local structures.", "method": "Plane-wave PAW DFT in our DFT code, with waves that fade out about a cutoff of 510 eV and end at 561, the one k-point (¼, ¼, ¼) and 0.01 eV of Gaussian smearing. The meta-GGA r²SCAN and the screened hybrid HSE06 each relaxed all the atoms, at a fixed lattice. The learned potential PET-MAD, which knows no charge, relaxed 46 starts near this site and proposed 17 forms. Rough neutral single points, and then the relaxed states' orbitals, suggested which charges could be stable with the Fermi level between about -0.6 and 6.9 eV on HSE06's scale below. No charge past ±4 was tried, nor past ±2 in a cell that differs from the clean one only by an O atom or an added H. r²SCAN relaxed the likeliest forms, and some that were built by rule, with the charge +4, +3, +2, +1, 0, −1, −2, −3 or −4. In each charge that it held, it also relaxed any new form among the lowest two that another learned potential found from those forms and 32 or more distortions. That search had two rounds, whose starts and forms are counted together, repeats included. The second had more and other distortions, and handed up to twice as many forms to r²SCAN. HSE06 relaxed the lowest of them and further starts, with the charge +2, +1, 0, −1, −2 or −3. Each charge's lowest state was then solved again, in every functional, with a free spin and a search for lower electronic states. A charge counts only if it stays at the defect. Its periodic images are removed by this study's own solution of Komsa and Pasquarello's model, with a Gaussian charge and a fitted dipole between layers of calculated permittivity, lined up at the far atoms. As a check, HSE06 relaxed each state again in a cell of twice the area, without that search. A layer's band edges are calculated apart, in the same functional on a k-mesh, and lined up by the potential at its inner atoms. They are the bulk material's, and lack a thin layer's confinement, though a monolayer's are those of the lone sheet. A crystal's have r²SCAN's shift from spin–orbit coupling, which nothing else has, and a glass's lie in the tails of its bands. No energy has vibrations or temperature.", "known_errors": "Against 10 measured levels of dangling bonds at Si and SiC under SiO₂, HSE06 was 0.58 eV off on average (28% of the gap). That failed our check, as it did no better between like cases than predicting no change. On Si its +1/0 levels were on average 0.31 eV too low (28%), and its 0/−1 levels 0.13 eV too high (12%). On SiC those of a C adatom over a second-layer C, which may not be the measured centre, were 2.01 eV too high (62%). Against 46 measured levels of main-group defects in bulk crystals, placed in the middle of such stacks' channels, HSE06 gave a value for 43, and was 0.13 eV off on average (7% of the gap). That missed our marks, but beat predicting no change between like cases. Against 24 measured levels of transition metals placed likewise, HSE06 was 0.18 eV off on average (13% of the gap). That passed our check. Against 9 measured levels in insulators, which are less surely assigned, HSE06 gave a value for 7, and was 0.54 eV off on average (8% of the insulator's calculated gap), mostly too low. That missed our marks, but beat predicting no change between like cases. Against 36 measured valence offsets at insulators, HSE06 was 0.73 eV off on average (36% of their size), mostly too low. That missed our marks, but beat predicting no change between like cases. HSE06's isotropic hyperfine couplings were a median of 22% from 9 measured ones. That missed our marks, but beat predicting no change between like cases. This stack's HSE06 barrier for holes from monoclinic HfO₂ into amorphous SiO₂, as a mean over its interfaces, is 0.44 eV (43%) under the median of 2 laboratories' measurements. A 4×4 k-mesh moved r²SCAN's formation energies of seven defects by up to 0.03 eV (about 1%) in a stack on Si that is 12 Å wide, and a Si vacancy's by 0.18 eV (about 5%) in one of 11 Å. The search for forms had one round unless the method says two, and it can miss a lower one, above all in a glass. After one round, a harder search put some charge over 0.1 eV lower in r²SCAN in 18 of 70 random defects, by 0.55 eV on average (19% of those formation energies) and up to 1.3. After two, a third round did so in 8 of 50 others, by 0.47 eV on average (23% of those formation energies) and up to 1.0. A state with fewer than two unpaired electrons had our DFT code's light search for lower electronic states, and its standard one lowered none of 180 such states. In 139 defects, VASP's r²SCAN levels on the same structures differed by 0.02 eV on average (0.8% of the first layer's HSE06 gap).", "notes": ["In HSE06 these atoms have left their sites in the clean stack, by up to 1.9 Å: in charge +2, +1, 0 and −2, C268. The energies and levels of such a charge include that rearrangement.", "In HSE06's charge +2 the stack's own anions have bonded to each other (O120–O209), which takes two holes. A level that makes such a bond may be the stack's own, and the search reaches it beside only some defects.", "In charge −2 it lies 2.0 Å into the monoclinic HfO₂ from interface 2, monoclinic HfO₂(001) over amorphous SiO₂."], "conventions": "Edges, levels and orbitals count from each functional's own valence edge of monoclinic HfO₂, where that layer comes nearest to the defect. A formation energy has the Fermi level there, and exchanges atoms with graphite and hcp Hf. A solid element has its r²SCAN structure, a dense k-mesh, and no spin unless it's Cr, Mn, Fe, Co or Ni. A hybrid's energy for a metal is a doubtful zero, as the program often warned there of an unstable state, and its search lowered Co and Ni by 0.1 to 0.3 eV an atom. Atoms keep their numbers in the clean stack. The near atoms' places count from the defect's centre, with z across the layers. Each is at its periodic image nearest that, so a bond may cross the cell's edge. An IAO charge is an atom's charge in our DFT code's intrinsic atomic orbitals. A distortion includes any shift of whole layers against each other, which so small a cell can exaggerate.", "the_site_in_the_clean_stack_in_HSE06": {"atoms": [{"atom": "Hf4", "bonds_angstrom": ["O 1.932", "O 1.947", "O 2.048", "O 2.155", "O 2.272", "O 2.478", "O 2.699"], "iao_charge": 1.6}]}, "band_edges_eV": {"HSE06": {"monoclinic HfO₂": {"valence": 0.0, "conduction": 5.68}, "amorphous SiO₂": {"valence": -0.61, "conduction": 6.86}}, "HISS": {"monoclinic HfO₂": {"valence": 0.0, "conduction": 6.51}, "amorphous SiO₂": {"valence": -0.67, "conduction": 7.87}}, "TASK": {"monoclinic HfO₂": {"valence": 0.0, "conduction": 5.51}, "amorphous SiO₂": {"valence": -0.54, "conduction": 7.95}}, "r²SCAN": {"monoclinic HfO₂": {"valence": 0.0, "conduction": 4.58}, "amorphous SiO₂": {"valence": -0.5, "conduction": 5.86}}, "G₀W₀ from HSE06, in the bulk crystal, on HSE06's scale, with no like correction to the defect's levels": {"known_error": "G₀W₀'s edges aren't shown to be better than the hybrids'. It has no vertex terms or vibrations, its gap of Si is 1.41 eV, or 26% over the 1.12 measured at room temperature, and a start from r²SCAN made seven crystals' gaps 6 to 15% narrower.", "monoclinic HfO₂": {"valence": -0.84, "conduction": 5.76}}}, "lowest held charges as the Fermi level rises through the gap of monoclinic HfO₂": {"HSE06": ["+2", "0", "−2"], "HISS": ["+2", "0", "−2"], "TASK": ["+2", "0", "−2"], "r²SCAN": ["+1", "0", "−2"]}, "charge_transition_levels": [{"charges": "+2/+1", "eV": {"HSE06": 1.14, "HISS": 1.59, "TASK": 0.48}, "against monoclinic HfO₂": {"in the gap": ["HSE06", "HISS", "TASK"]}, "in_HSE06": {"both_charges_can_be_the_lowest": false, "mass_weighted_distortion_angstrom_root_u": 6.4, "note": "The two charges differ in their bonds, so the distortion and any relaxation energy include that rebonding, which may have a barrier.", "from the edges of monoclinic HfO₂, eV": {"over_valence": 1.14, "under_conduction": 4.54}, "from the edges of amorphous SiO₂, eV": {"over_valence": 1.75, "under_conduction": 5.72}, "at the fixed atoms of charge +2": {"vertical_level_eV": 5.74, "relaxation_energy_eV": 4.6}, "eV in a cell of twice the area": 1.17}}, {"charges": "+2/0", "eV": {"HSE06": 1.08, "HISS": 1.57, "TASK": 0.43}, "against monoclinic HfO₂": {"in the gap": ["HSE06", "HISS", "TASK"]}, "in_HSE06": {"both_charges_can_be_the_lowest": true, "mass_weighted_distortion_angstrom_root_u": 8.5, "note": "The two charges differ in their bonds, so the distortion and any relaxation energy include that rebonding, which may have a barrier.", "from the edges of monoclinic HfO₂, eV": {"over_valence": 1.08, "under_conduction": 4.6}, "from the edges of amorphous SiO₂, eV": {"over_valence": 1.69, "under_conduction": 5.78}, "eV in a cell of twice the area": 1.11}}, {"charges": "+1/0", "eV": {"HSE06": 1.02, "HISS": 1.54, "TASK": 0.38, "r²SCAN": 0.42}, "against monoclinic HfO₂": {"in the gap": ["HSE06", "HISS", "TASK", "r²SCAN"]}, "in_HSE06": {"both_charges_can_be_the_lowest": false, "mass_weighted_distortion_angstrom_root_u": 3.1, "from the edges of monoclinic HfO₂, eV": {"over_valence": 1.02, "under_conduction": 4.66}, "from the edges of amorphous SiO₂, eV": {"over_valence": 1.63, "under_conduction": 5.84}, "at the fixed atoms of charge +1": {"vertical_level_eV": 2.56, "relaxation_energy_eV": 1.54}, "at the fixed atoms of charge 0": {"vertical_level_eV": 0.12}, "eV in a cell of twice the area": 1.05}}, {"charges": "0/−1", "eV": {"HSE06": 5.48, "HISS": 6.18, "TASK": 5.21, "r²SCAN": 4.62}, "against monoclinic HfO₂": {"in the gap": ["HSE06", "HISS", "TASK"], "over the conduction edge": ["r²SCAN"]}, "in_HSE06": {"both_charges_can_be_the_lowest": false, "mass_weighted_distortion_angstrom_root_u": 4.5, "from the edges of monoclinic HfO₂, eV": {"over_valence": 5.48, "under_conduction": 0.2}, "from the edges of amorphous SiO₂, eV": {"over_valence": 6.09, "under_conduction": 1.38}, "at the fixed atoms of charge −1": {"vertical_level_eV": 4.16, "relaxation_energy_eV": 1.32}, "eV in a cell of twice the area": 5.41}}, {"charges": "0/−2", "eV": {"HSE06": 4.52, "HISS": 5.23, "TASK": 3.82, "r²SCAN": 3.66}, "against monoclinic HfO₂": {"in the gap": ["HSE06", "HISS", "TASK", "r²SCAN"]}, "in_HSE06": {"both_charges_can_be_the_lowest": true, "mass_weighted_distortion_angstrom_root_u": 12.2, "note": "The two charges differ in their bonds, so the distortion and any relaxation energy include that rebonding, which may have a barrier.", "from the edges of monoclinic HfO₂, eV": {"over_valence": 4.52, "under_conduction": 1.16}, "from the edges of amorphous SiO₂, eV": {"over_valence": 5.13, "under_conduction": 2.34}, "eV in a cell of twice the area": 4.57}}, {"charges": "−1/−2", "eV": {"HSE06": 3.56, "HISS": 4.29, "TASK": 2.43, "r²SCAN": 2.69}, "against monoclinic HfO₂": {"in the gap": ["HSE06", "HISS", "TASK", "r²SCAN"]}, "in_HSE06": {"both_charges_can_be_the_lowest": false, "mass_weighted_distortion_angstrom_root_u": 13.2, "note": "The two charges differ in their bonds, so the distortion and any relaxation energy include that rebonding, which may have a barrier.", "from the edges of monoclinic HfO₂, eV": {"over_valence": 3.56, "under_conduction": 2.12}, "from the edges of amorphous SiO₂, eV": {"over_valence": 4.17, "under_conduction": 3.3}, "at the fixed atoms of charge −2": {"vertical_level_eV": 1.36, "relaxation_energy_eV": 2.2}, "eV in a cell of twice the area": 3.72}}], "U = E(q+1) + E(q−1) − 2E(q), in eV, by q": {"+1": {"HSE06": -0.12, "HISS": -0.05, "TASK": -0.1}, "0": {"HSE06": 4.46, "HISS": 4.63, "TASK": 4.83, "r²SCAN": 4.2}, "−1": {"HSE06": -1.92, "HISS": -1.89, "TASK": -2.79, "r²SCAN": -1.93}}, "charge_states": [{"charge": "+2", "formation_energy_eV": {"HSE06": 5.49, "HISS": 5.01}, "in_HSE06": {"net_spin_moment_mu_B": 0, "atoms": [{"atom": "C268", "bonds_angstrom": {"O131": 1.26, "O126": 1.264, "O203": 1.305}, "bond_angles_degrees": [116.3, 119.9, 123.7], "iao_charge": 0.81}, {"atom": "Hf14", "bonds_angstrom": {"O87": 2.015, "O101": 2.028, "O71": 2.039, "O95": 2.077, "O112": 2.195, "O65": 2.217}, "iao_charge": 1.57, "iao_charge_in_the_clean_stack": 1.56}, {"atom": "O126", "bonds_angstrom": {"C268": 1.264, "Hf8": 2.174}, "bond_angles_degrees": [126.4], "iao_charge": -0.55, "iao_charge_in_the_clean_stack": -0.79}], "new_bonds_angstrom": {"O120–O209": 1.47, "O126–C268": 1.26, "O131–C268": 1.26, "O203–C268": 1.3}, "broken_bonds_angstrom": {"Hf14–O126": 3.21}, "largest_move_of_a_host_atom_angstrom": {"within 5 Å": 0.83, "beyond": 0.39}, "included_correction_for_periodic_images_eV": 0.16, "near_atoms_angstrom": {"C268": [0.03, -0.02, -0.05], "O126": [-0.37, -0.92, 0.75], "O131": [1.02, 0.72, 0.17], "O203": [-0.61, 0.19, -1.17], "Si188": [-1.07, -0.9, -2.33], "O143": [1.93, -2.03, -0.13], "O209": [-1.33, 2.47, 0.11], "O134": [-0.18, -2.17, -1.94], "O120": [-1.32, 2.29, 1.56], "Hf8": [0.44, -2.93, 0.94], "Hf7": [2.37, 1.88, 1.24], "O137": [-3.27, 0.58, -0.21], "O208": [1.66, -0.26, -3.14], "O99": [1.34, 1.49, 2.96], "Si180": [-2.89, 2.06, -0.62], "O102": [1.89, -2.08, 2.41], "O101": [-2.76, 0.13, 2.55], "O87": [-0.16, -0.7, 4.07], "O95": [-0.86, -3.05, 2.7], "Hf14": [-1.94, -1.46, 3.5], "O112": [-3.52, -2.28, 2.22], "O65": [-2.4, 0.0, 5.1], "O71": [-3.2, -2.42, 4.78]}}, "change of HSE06's formation energy in a cell of twice the area, eV": -0.02}, {"charge": "+1", "formation_energy_eV": {"HSE06": 6.64, "HISS": 6.6, "r²SCAN": 7.68}, "in_HSE06": {"net_spin_moment_mu_B": 1, "atoms": [{"atom": "C268", "bonds_angstrom": {"O131": 1.259, "O126": 1.266, "O203": 1.303}, "bond_angles_degrees": [116.5, 119.8, 123.7], "iao_charge": 0.81}, {"atom": "O209", "bonds_angstrom": {"Si180": 1.713, "Hf9": 2.195}, "bond_angles_degrees": [98.1], "iao_charge": -0.49, "iao_charge_in_the_clean_stack": -0.84}, {"atom": "Hf14", "bonds_angstrom": {"O87": 2.019, "O101": 2.027, "O71": 2.043, "O95": 2.075, "O112": 2.201, "O65": 2.214}, "iao_charge": 1.57, "iao_charge_in_the_clean_stack": 1.56}, {"atom": "O126", "bonds_angstrom": {"C268": 1.266, "Hf8": 2.171}, "bond_angles_degrees": [125.5], "iao_charge": -0.56, "iao_charge_in_the_clean_stack": -0.79}], "new_bonds_angstrom": {"O126–C268": 1.27, "O131–C268": 1.26, "O203–C268": 1.3}, "broken_bonds_angstrom": {"Hf14–O126": 3.16}, "largest_move_of_a_host_atom_angstrom": {"within 5 Å": 0.79, "beyond": 0.17}, "hirshfeld_spins": {"O209": 0.74, "O120": 0.13}, "hyperfine_couplings_MHz": [{"atom": "O209", "isotope": "O-17", "isotropic": -45.0, "principal_values": [-293.0, 78.1, 80.0]}, {"atom": "O120", "isotope": "O-17", "isotropic": -41.7, "principal_values": [-88.1, -18.7, -18.3]}, {"atom": "Si180", "isotope": "Si-29", "isotropic": 25.5, "principal_values": [24.0, 26.0, 26.6]}, {"atom": "O144", "isotope": "O-17", "isotropic": -9.7, "principal_values": [-22.3, -3.5, -3.3]}], "localised_orbitals": [{"eV": 1.87, "spin": "down", "filling": 0.0, "share_on_the_near_atoms": 0.87, "largest_shares": {"O209": 0.7, "O120": 0.12}}], "included_correction_for_periodic_images_eV": 0.06, "near_atoms_angstrom": {"C268": [0.02, -0.03, -0.02], "O131": [0.99, 0.73, 0.23], "O126": [-0.39, -0.93, 0.77], "O203": [-0.6, 0.16, -1.15], "Si188": [-1.08, -0.92, -2.31], "O143": [1.93, -2.01, -0.12], "O209": [-1.43, 2.56, -0.21], "O134": [-0.19, -2.21, -1.94], "Hf8": [0.45, -2.93, 0.95], "Hf7": [2.37, 1.86, 1.29], "O137": [-3.27, 0.59, -0.24], "O120": [-1.25, 2.45, 2.23], "O208": [1.66, -0.25, -3.13], "O99": [1.4, 1.48, 3.03], "O102": [1.9, -2.07, 2.42], "Si180": [-2.99, 2.08, -0.72], "O101": [-2.74, 0.12, 2.54], "O87": [-0.14, -0.69, 4.09], "O95": [-0.84, -3.05, 2.71], "Hf14": [-1.91, -1.46, 3.5], "Hf9": [-2.04, 4.08, 1.25], "O112": [-3.49, -2.31, 2.22], "O65": [-2.37, 0.0, 5.1], "O71": [-3.17, -2.42, 4.78]}}, "change of HSE06's formation energy in a cell of twice the area, eV": 0.01, "higher_forms_without_the_electronic_search": {"r²SCAN": [{"eV_higher": 0.5, "net_spin_moment_mu_B": 1, "new_bonds_angstrom": {"O131–C268": 1.25, "O203–C268": 1.29, "O209–C268": 1.3}}, {"eV_higher": 0.56, "net_spin_moment_mu_B": 1, "new_bonds_angstrom": {"Hf2–O96": 2.32, "O126–C268": 1.28, "O131–C268": 1.26, "O203–C268": 1.31}, "broken_bonds_angstrom": {"Hf14–O126": 3.13}}, {"eV_higher": 1.09, "net_spin_moment_mu_B": 1, "new_bonds_angstrom": {"O126–C268": 1.37, "O131–C268": 1.36, "O143–C268": 1.52, "O203–C268": 1.37}, "broken_bonds_angstrom": {"Hf14–O126": 2.93}}, {"eV_higher": 2.3, "net_spin_moment_mu_B": 1, "new_bonds_angstrom": {"Hf8–O134": 2.31, "O126–C268": 1.26, "O131–C268": 1.27, "O144–Si188": 1.79, "O203–C268": 1.33}, "broken_bonds_angstrom": {"Hf14–O126": 3.21, "O134–Si188": 3.34}}]}}, {"charge": "0", "formation_energy_eV": {"HSE06": 7.66, "HISS": 8.15, "r²SCAN": 8.1}, "in_HSE06": {"net_spin_moment_mu_B": 0, "atoms": [{"atom": "C268", "bonds_angstrom": {"O131": 1.256, "O126": 1.268, "O203": 1.304}, "bond_angles_degrees": [116.8, 119.6, 123.6], "iao_charge": 0.81}, {"atom": "Hf14", "bonds_angstrom": {"O101": 2.023, "O87": 2.027, "O71": 2.045, "O95": 2.07, "O112": 2.194, "O65": 2.22}, "iao_charge": 1.57, "iao_charge_in_the_clean_stack": 1.56}, {"atom": "O126", "bonds_angstrom": {"C268": 1.268, "Hf8": 2.173}, "bond_angles_degrees": [125.8], "iao_charge": -0.56, "iao_charge_in_the_clean_stack": -0.79}], "new_bonds_angstrom": {"O126–C268": 1.27, "O131–C268": 1.26, "O203–C268": 1.3}, "broken_bonds_angstrom": {"Hf14–O126": 3.15}, "largest_move_of_a_host_atom_angstrom": {"within 5 Å": 0.78, "beyond": 0.16}, "included_correction_for_periodic_images_eV": 0.0, "near_atoms_angstrom": {"C268": [0.0, 0.0, 0.0], "O131": [0.97, 0.76, 0.25], "O126": [-0.4, -0.91, 0.78], "O203": [-0.61, 0.19, -1.14], "Si188": [-1.09, -0.89, -2.3], "O143": [1.93, -1.97, -0.11], "O134": [-0.18, -2.17, -1.95], "O209": [-1.5, 2.66, -0.24], "Hf8": [0.45, -2.91, 0.95], "Hf7": [2.39, 1.87, 1.29], "O137": [-3.31, 0.61, -0.26], "O208": [1.65, -0.24, -3.15], "O120": [-1.22, 2.46, 2.37], "Si180": [-2.92, 2.11, -0.74], "O99": [1.42, 1.48, 3.06], "O102": [1.9, -2.06, 2.43], "O101": [-2.74, 0.13, 2.55], "O87": [-0.13, -0.69, 4.1], "O95": [-0.83, -3.05, 2.72], "Hf14": [-1.91, -1.46, 3.49], "O112": [-3.48, -2.31, 2.22], "O65": [-2.36, -0.01, 5.11], "O71": [-3.17, -2.42, 4.78]}}, "change of HSE06's formation energy in a cell of twice the area, eV": 0.03, "higher_forms_without_the_electronic_search": {"r²SCAN": [{"eV_higher": 0.46, "net_spin_moment_mu_B": 0, "new_bonds_angstrom": {"Hf2–O96": 2.21, "O126–C268": 1.28, "O131–C268": 1.26, "O143–C268": 1.31, "Si180–O203": 1.63}, "broken_bonds_angstrom": {"Hf14–O126": 3.45, "Si180–O217": 2.83}}, {"eV_higher": 0.51, "net_spin_moment_mu_B": 0, "new_bonds_angstrom": {"O131–C268": 1.24, "O203–C268": 1.28, "O209–C268": 1.31}}, {"eV_higher": 1.14, "net_spin_moment_mu_B": 0, "new_bonds_angstrom": {"O126–C268": 1.37, "O131–C268": 1.35, "O143–C268": 1.52, "O203–C268": 1.37}, "broken_bonds_angstrom": {"Hf14–O126": 2.91}}]}}, {"charge": "−1", "formation_energy_eV": {"HSE06": 13.14, "HISS": 14.32, "r²SCAN": 12.72}, "in_HSE06": {"net_spin_moment_mu_B": 1, "atoms": [{"atom": "C268", "bonds_angstrom": {"O131": 1.237, "O126": 1.288, "O203": 1.318}, "bond_angles_degrees": [117.5, 118.5, 124.0], "iao_charge": 0.78}, {"atom": "Hf7", "bonds_angstrom": {"O125": 2.063, "O99": 2.09, "O131": 2.116, "O258": 2.135, "O103": 2.161, "O119": 2.173}, "iao_charge": 1.32, "iao_charge_in_the_clean_stack": 1.5}, {"atom": "Hf14", "bonds_angstrom": {"O101": 2.025, "O87": 2.026, "O71": 2.059, "O95": 2.063, "O112": 2.192, "O65": 2.241}, "iao_charge": 1.57, "iao_charge_in_the_clean_stack": 1.56}, {"atom": "O126", "bonds_angstrom": {"C268": 1.288, "Hf8": 2.155}, "bond_angles_degrees": [121.9], "iao_charge": -0.58, "iao_charge_in_the_clean_stack": -0.79}], "new_bonds_angstrom": {"O126–C268": 1.29, "O131–C268": 1.24, "O203–C268": 1.32}, "broken_bonds_angstrom": {"Hf14–O126": 2.95}, "largest_move_of_a_host_atom_angstrom": {"within 5 Å": 0.6, "beyond": 0.17}, "hirshfeld_spins": {"Hf7": 0.44, "Hf2": 0.21}, "hyperfine_couplings_MHz": [{"atom": "Hf7", "isotope": "Hf-177", "isotropic": 143.7, "principal_values": [123.6, 133.5, 174.0]}, {"atom": "Hf2", "isotope": "Hf-177", "isotropic": 58.9, "principal_values": [46.1, 50.4, 80.0]}, {"atom": "O230", "isotope": "O-17", "isotropic": -24.1, "principal_values": [-29.1, -21.7, -21.6]}, {"atom": "C268", "isotope": "C-13", "isotropic": 9.7, "principal_values": [1.0, 1.7, 26.2]}], "localised_orbitals": [{"eV": 4.75, "spin": "up", "filling": 1.0, "share_on_the_near_atoms": 0.54, "largest_shares": {"Hf7": 0.36, "Hf2": 0.15, "O119": 0.08, "O131": 0.07}}], "included_correction_for_periodic_images_eV": 0.07, "near_atoms_angstrom": {"C268": [-0.14, -0.05, 0.12], "O131": [0.77, 0.72, 0.45], "O203": [-0.68, 0.14, -1.07], "O126": [-0.58, -1.01, 0.85], "O143": [1.83, -1.95, -0.11], "Si188": [-1.09, -0.9, -2.27], "O134": [-0.18, -2.19, -1.98], "O209": [-1.52, 2.66, -0.25], "Hf8": [0.41, -2.92, 0.96], "Hf7": [2.43, 1.74, 1.27], "O137": [-3.33, 0.62, -0.26], "O208": [1.66, -0.23, -3.14], "O120": [-1.22, 2.47, 2.37], "O102": [1.86, -2.03, 2.43], "Si180": [-2.94, 2.11, -0.73], "O99": [1.45, 1.46, 3.1], "O101": [-2.74, 0.14, 2.55], "O125": [1.34, 3.48, 1.4], "O119": [3.36, 0.03, 2.26], "O87": [-0.13, -0.69, 4.11], "Hf14": [-1.89, -1.45, 3.46], "O95": [-0.86, -3.09, 2.75], "O258": [3.49, 2.8, -0.25], "O112": [-3.47, -2.31, 2.21], "O103": [4.14, 2.55, 2.32], "O65": [-2.36, 0.0, 5.11], "O71": [-3.14, -2.42, 4.77]}}, "change of HSE06's formation energy in a cell of twice the area, eV": -0.04, "higher_forms_without_the_electronic_search": {"HSE06": [{"eV_higher": 0.07, "net_spin_moment_mu_B": 1, "new_bonds_angstrom": {"O131–C268": 1.31, "O203–C268": 1.35, "O209–C268": 1.4}}], "r²SCAN": [{"eV_higher": 0.09, "net_spin_moment_mu_B": 1, "new_bonds_angstrom": {"O131–C268": 1.31, "O203–C268": 1.36, "O209–C268": 1.43}}, {"eV_higher": 0.16, "net_spin_moment_mu_B": 1, "new_bonds_angstrom": {"O126–C268": 1.25, "O131–C268": 1.22, "Si180–O203": 1.64}, "broken_bonds_angstrom": {"Hf1–O258": 3.02, "Si180–O217": 2.79}}]}}, {"charge": "−2", "formation_energy_eV": {"HSE06": 16.7, "HISS": 18.61, "r²SCAN": 15.41}, "in_HSE06": {"net_spin_moment_mu_B": 0, "atoms": [{"atom": "C268", "bonds_angstrom": {"O131": 1.26, "O126": 1.326, "Hf18": 2.38}, "bond_angles_degrees": [117.4, 119.7, 122.4], "iao_charge": 0.27}, {"atom": "Hf1", "bonds_angstrom": {"O217": 1.869, "O127": 2.033, "O139": 2.036, "O252": 2.106, "O115": 2.213, "O103": 2.477}, "iao_charge": 1.56, "iao_charge_in_the_clean_stack": 1.62}, {"atom": "O258", "bonds_angstrom": {"Si173": 1.632, "Hf7": 1.988}, "bond_angles_degrees": [144.4], "iao_charge": -0.87, "iao_charge_in_the_clean_stack": -0.86}, {"atom": "Si180", "bonds_angstrom": {"O209": 1.585, "O137": 1.63, "O203": 1.635, "O144": 1.656}, "bond_angles_degrees": [102.3, 104.7, 107.9, 109.2, 112.8, 118.7], "iao_charge": 1.79, "iao_charge_in_the_clean_stack": 1.75}, {"atom": "O217", "bonds_angstrom": {"Hf1": 1.869, "Hf9": 1.983}, "bond_angles_degrees": [147.0], "iao_charge": -0.69, "iao_charge_in_the_clean_stack": -0.85}], "new_bonds_angstrom": {"Hf18–C268": 2.38, "O126–C268": 1.33, "O131–C268": 1.26, "Si180–O203": 1.64}, "broken_bonds_angstrom": {"Hf1–O258": 3.03, "Si180–O217": 2.8}, "largest_move_of_a_host_atom_angstrom": {"within 5 Å": 1.1, "beyond": 0.37}, "localised_orbitals": [{"eV": 2.0, "spin": "both", "filling": 1.0, "share_on_the_near_atoms": 0.94, "largest_shares": {"C268": 0.38, "O131": 0.17, "O126": 0.16, "Hf18": 0.08}}], "included_correction_for_periodic_images_eV": 0.21, "near_atoms_angstrom": {"O131": [0.83, 0.66, 0.73], "C268": [0.5, -0.13, 1.65], "O126": [-0.49, -0.98, 1.4], "O203": [-1.15, 0.41, -1.57], "O143": [1.85, -1.93, -0.04], "O134": [-0.29, -2.03, -1.98], "Si180": [-2.19, 1.55, -1.05], "Si188": [-1.29, -0.86, -2.5], "O209": [-1.36, 2.66, -0.27], "Hf8": [0.39, -2.92, 1.02], "O137": [-3.29, 0.67, -0.22], "Hf7": [2.42, 1.96, 1.3], "O208": [1.54, -0.26, -3.25], "O120": [-1.22, 2.45, 2.38], "O102": [1.93, -2.12, 2.48], "O101": [-2.81, 0.16, 2.56], "O99": [1.57, 1.67, 3.21], "O258": [3.12, 2.57, -0.45], "Hf18": [1.74, -0.32, 3.68], "O144": [-2.81, 2.21, -2.43], "Hf9": [-2.02, 3.95, 1.12], "Si173": [2.74, 3.32, -1.85], "O217": [-3.76, 3.42, 0.33], "O103": [4.14, 2.6, 2.32], "O127": [-5.23, 1.25, 1.68], "O139": [5.57, 1.73, -0.94], "Hf1": [-5.55, 2.97, 0.64], "O252": [5.43, 4.66, -0.52], "O115": [5.69, 4.63, 2.08]}}, "change of HSE06's formation energy in a cell of twice the area, eV": 0.12, "higher_forms_without_the_electronic_search": {"r²SCAN": [{"eV_higher": 0.55, "net_spin_moment_mu_B": 0, "new_bonds_angstrom": {"Hf1–O100": 2.8, "Hf1–O137": 2.41, "Hf7–C268": 2.41, "O131–C268": 1.12, "Si180–O203": 1.63}, "broken_bonds_angstrom": {"Hf1–O103": 3.03, "Hf1–O258": 3.47, "Hf7–O131": 3.41, "Si180–O217": 2.62}}, {"eV_higher": 0.59, "net_spin_moment_mu_B": 0, "new_bonds_angstrom": {"Hf2–O131": 2.0, "Hf7–O203": 2.48, "O126–C268": 1.33, "Si188–C268": 1.97, "O203–C268": 1.22}, "broken_bonds_angstrom": {"Si188–O203": 2.86}}, {"eV_higher": 0.73, "net_spin_moment_mu_B": 0, "new_bonds_angstrom": {"O131–C268": 1.14, "Si180–O203": 1.65}, "broken_bonds_angstrom": {"Hf1–O258": 3.07, "Si180–O217": 2.69}}, {"eV_higher": 0.89, "net_spin_moment_mu_B": 0, "new_bonds_angstrom": {"O131–C268": 1.27, "O203–C268": 1.33}}, {"eV_higher": 1.12, "net_spin_moment_mu_B": 0, "new_bonds_angstrom": {"O131–C268": 1.29, "O203–C268": 1.37}}, {"eV_higher": 2.57, "net_spin_moment_mu_B": 0, "new_bonds_angstrom": {"O126–C268": 1.32, "O131–C268": 1.24, "O203–C268": 1.34}}]}}], "to_add_to_HSE06's_formation_energies_eV": {"with Hf from monoclinic HfO₂ that is in equilibrium with the element O": -10.91}, "charges_tried_and_not_held": {"HSE06": {"−3": "an electron lay in the stack's own empty states, wholly or in part"}, "r²SCAN": {"+4": "the charge or a change of bonds went elsewhere in the stack", "+3": "a hole lay in the stack's own filled states, wholly or in part", "+2": "a hole lay in the stack's own filled states, wholly or in part", "−3": "an electron lay in the stack's own empty states, wholly or in part", "−4": "an electron lay in the stack's own empty states, wholly or in part"}}, "agreement_of_the_functionals": {"formation_energies_of_one_sign": "5 of 5"}, "run_times": ["r²SCAN relaxation in our DFT code (267 atoms): 128 s on 16 vCPUs (AMD EPYC).", "search of the defect's forms with the learned potential PET-MAD, 2 runs (267 atoms): 327 to 498 s each on 16 vCPUs (AMD EPYC).", "r²SCAN single point with a search for lower states in our DFT code (267 atoms): 174 s on 32 vCPUs (AMD EPYC).", "r²SCAN rough single points on the proposed forms in our DFT code, 4 runs (267 atoms): 66 to 262 s each on 16 vCPUs (AMD EPYC 9755, Intel Xeon 6975P-C).", "r²SCAN relaxation in our DFT code, 36 runs (267 atoms): 15 to 52 s each on one H100.", "relaxations with a learned potential, and not DFT, 8 runs (267 atoms): 9 to 16 s each on one shared H100.", "r²SCAN single point with a search for lower states in our DFT code, 4 runs (267 atoms): 18 to 30 s each on one H100.", "HSE06 relaxation in our DFT code (267 atoms): 445 s on 32 vCPUs (AMD EPYC).", "HSE06 single point with a search for lower states in our DFT code (267 atoms): 61 s on one H200.", "HSE06 relaxation in our DFT code, 14 runs (267 to 534 atoms): 24 to 188 s each on one H100.", "HSE06 single point with a search for lower states in our DFT code, 10 runs (267 atoms): 57 to 183 s each on one H100.", "HISS single point with a search for lower states in our DFT code, 5 runs (267 atoms): 88 to 130 s each on one H100.", "HISS single point with a search for lower states in our DFT code (267 atoms): 89 s on one H200.", "TASK single point with a search for lower states in our DFT code, 5 runs (267 atoms): 21 to 25 s each on one H100.", "TASK single point with a search for lower states in our DFT code (267 atoms): 20 s on one H200."]}